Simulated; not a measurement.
{"formula": "KBe2(BO3)F2", "space_group": "R32", "property": "effective masses", "method": {"name": "r²SCAN without spin–orbit coupling or phonons, as the bare bands' conductivity masses, averaged over each edge's carriers at 300 K", "program": "The DFT code and BoltzTraP2 26.3.1", "known_error": "We have no test on bands as narrow as its holes', whose masses depend strongly on the functional, and whose real carriers often hop as small polarons, while in our tests the electrons' masses of 12 semiconductors were 8% off HSE06's."}, "notes": ["A carrier's mass is the harmonic mean over directions.", "The distance to the next band is the least at one k-point, among the states within 0.1 eV of the edge.", "Values are capped at 50 mₑ. A heavier mass is only rough, and the interpolation's noise can make it far too light.", "Coordinates of k are in the reciprocal axes of the conventional cell.", "The remaining notes are on the crystal's structure and ground state.", "The gap in r²SCAN is typically 20 to 30% too narrow, by our tests."], "structure": {"cell": {"a": 4.425, "c": 18.535}, "sites": [["K", "3a", 0, 0, 0], ["Be", "6c", 0, 0, 0.1976], ["B", "3b", 0, 0, 0.5], ["O", "9e", 0.6906, 0, 0.5], ["F", "6c", 0, 0, 0.2797]], "relaxed_in": "r²SCAN", "starting_structure": "a measured one from the Crystallography Open Database"}, "values": {"electron_mass_mₑ": 0.59, "electron_masses_by_direction_mₑ": {"in the ab plane": 0.64, "along c": 0.51}, "electron_density_of_states_mass_mₑ": 0.59, "effective_density_of_conduction_states_at_300_K_per_cm3": 1.1e+19, "conduction_bottom_at": "Γ", "distance_to_the_next_conduction_band_eV": 1.85, "hole_mass_mₑ": 3.5, "hole_masses_by_direction_mₑ": {"in the ab plane": 2.4, "along c": "over 50"}, "hole_density_of_states_mass_mₑ": 7.6, "effective_density_of_valence_states_at_300_K_per_cm3": 5.2e+20, "valence_top_at": "near k = (0, 0, 0.65)", "distance_to_the_next_valence_band_eV": 0.0}, "ground_state": {"method": "r²SCAN", "program": "dft", "energy_above_hull_meV_per_atom": 0, "magnetic_order": "none"}, "notes_on_the_results": {"notes": ["The valence band comes within 0.02 eV of its top at Γ too.", "Holes, whose edge lies at a point near k = (0, 0, 0.65): 2.36 mₑ in the ab plane and 170 along c, with a harmonic mean of 3.51. Their band comes within 0.02 eV of that edge at Γ, where the gap counts as direct. Their density-of-states mass, with all bands and valleys, is 7.55 mₑ. At the edge's own wavevector, the next band lies 0.02 eV lower. Among the states within 0.1 eV of the edge, that vertical distance falls to zero."]}, "run_times": {"this_property": ["r²SCAN single point with band energies, 4 runs (9 atoms, 108 k-points): from 6 s (bands at 1 k-point) to 11 s (bands at 63 k-points) on 4 vCPUs (AMD EPYC), summing to 36 s.", "r²SCAN single point with band energies, 2 runs (9 atoms, 108 k-points, bands at 320 k-points): 6 to 8 s each on 16 vCPUs (AMD EPYC).", "BoltzTraP2, band interpolation and Boltzmann transport (9 atoms, 3 bands, 179 irreducible k-points): 5 s on 4 vCPUs (AMD EPYC).", "Together these used 6.5 vCPU-minutes."]}}